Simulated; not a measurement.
{"fragment": "Ru(C6H6)", "formula": "RuC6H6", "covered_by": "Si*, 14 in the cell, or 14.4 a nm²", "abbreviations": {"C6H6": "benzene, C6H6"}, "face": "CsCl-type RuSi(110)", "about": "Part of a network of reactions for the thermal atomic layer deposition of RuSi on itself. The slab was cut from the crystal at rev-vdW-DF2's lattice (a = 2.931 Å), and is 6.3 Å thick, with its lowest 50% of atoms held and Ru and Si outermost. In rev-vdW-DF2 it had the lowest surface energy of 8 endings of 5 low-index faces that aren't polar, each in its smallest cell, at chemical potentials midway between those of the film's equilibria with its two neighbouring solids. In rev-vdW-DF2's tests of this slab with Cl, CO and an adatom, a finer k-mesh than the energies' moved an energy of adsorption by up to 0.03 eV (1.5%), a wider cell (where the site was the same) by 0.02 eV (1.1%), and more held layers by 0.04 eV (2.2%), where the percentages are of those energies' mean size. The film is taken to be this form of the crystal, though it may grow in another, or be amorphous.", "method": "Plane-wave PAW DFT in our DFT code. rev-vdW-DF2 made the structures and vibrations, from starts that learned potentials proposed, and r²SCAN+rVV10, optB88-vdW and RPBE are single points on those structures. optB88-vdW is close kin to rev-vdW-DF2, so their agreement shows little. RPBE has no dispersion, so it binds large fragments too weakly, to the slab and to each other. A star marks what is adsorbed. Energies are electronic, with no zero-point energy unless they say so. PET-MAD ran with D3 dispersion. The slab is Ru32Si32, with its lowest 32 atoms held, in a cell of 0.97 nm² by 25 Å, with a dipole correction. Its k-mesh is 2×2 shifted for structures and 3×3 for energies, which are extrapolated from a Gaussian smearing of 0.2 eV. Each energy had a search for lower electronic states. rev-vdW-DF2's also tested for a magnet, and the other methods have spin only where it found one. In a bond or a structure the slab's atoms are marked (s) and the layer's (l), and z is from the slab's highest atom under the layer alone. Atoms count as bonded within 1.22 times the sum of their covalent radii plus 0.1 Å, and hollows of different stacking aren't told apart. Wavenumbers are with the slab held still, so by the reduced mass the stretch of a bond to one of its atoms is too low, by up to about half where that atom is much the lighter. The layer is held still too, so the stretch of a heavy atom's bond to one of its light atoms can be several times too low. The layer serves as the surface. Its atoms stay near their places in the lowest arrangement found in which all touch the slab, and none of the slab's moves by over about 1.8 Å. Each energy is taken against that layer alone. Whatever the equation names is added to the whole layer. Whether such a layer would form, or last at a process's temperature, isn't tested here.", "the_layer_alone_in_rev-vdW-DF2": {"copies_by_their_bonds": {"Si to 1 Ru and 1 Si": 10, "Si to 2 Ru and 1 Si": 4}, "contacts_of_bonding_length_between_copies": {"Si–Si": 22}}, "known_errors": ["Against 9 binding energies of H, O and small molecules on Ru, Rh and Ir, derived from measurements, the mean absolute error was 0.33 eV (29% of the mean size) in rev-vdW-DF2, 0.49 (43%) in r²SCAN+rVV10, 0.33 (29%) in optB88-vdW and 0.29 (25%) in RPBE. In rev-vdW-DF2, all of them were too strong. RPBE's error is mostly that of NH₃ and two alkanes, which it binds too weakly or not at all. In rev-vdW-DF2, 7 differences between them of over 0.2 eV (0.61 on average) were 25% off, and 100% had the right sign. So rev-vdW-DF2 missed our pass mark (0.2 eV and 25%, with differences under 50% off and 85% right in sign). Trends between faces are barely tested. No measured case had a halogen, a precursor or a large ligand, or was on Mo or a compound.", "In all 26 whole reactions that were checked against tabulated enthalpies (of metal halides, carbonyls and RuO₄), all four methods put the way from the gaseous precursor to the film too far uphill, by a mean 1.6 to 1.9 eV a molecule (47% to 57% of the mean size). Their spread doesn't show this error, and how it's shared among the steps is unknown.", "That check is of clean faces. Among spectators only two values were checked, water's binding among O on Ru and CO's barrier to burning among O on Rh (with 0.44 of a layer, against the measured 0.5), and the mean absolute error was 0.18 eV (20% of the mean size) in rev-vdW-DF2, 0.33 (37%) in r²SCAN+rVV10, 0.18 (21%) in optB88-vdW and 0.27 (30%) in RPBE. These are too few for a pass.", "A lower arrangement may exist. A fragment that is no step's reactant has seldom had such a start.", "Of 161 random states and tops on covered faces, a search twice as long from another seed found one lower by over 0.1 eV for 29 (18%), by 1.12 eV at most, and only a higher one for 25. It found one for 1 of the 2 that had none.", "In 14 random cases with no spin in the narrower cells, VASP's r²SCAN+rVV10 gave the saddles' heights over their two ends within 0.008 eV of this program's on average (1.0% of their mean size), and 0.04 eV at worst."], "search": "The learned potential PET-MAD relaxed 112 starts, and then 96 changes to the lowest. Another learned potential relaxed the lowest again, with more starts. DFT relaxed 5 of the proposed structures.", "reaction": "Ru(solid) + 6 CH4(g) → Ru(C6H6)* + 9 H2(g)", "its_energy_eV": {"covered": {"rev-vdW-DF2": 5.28, "r²SCAN+rVV10": 6.06, "optB88-vdW": 5.07, "RPBE": 6.56, "range": "1.49 eV, 26% of their mean size (0.99 eV without RPBE)", "signs": "agree"}, "clean": {"rev-vdW-DF2": 5.83, "r²SCAN+rVV10": 6.44, "optB88-vdW": 5.77, "RPBE": 7.25}}, "rise_from_the_clean_face_eV": {"rev-vdW-DF2": -0.55, "r²SCAN+rVV10": -0.38, "optB88-vdW": -0.7, "RPBE": -0.68, "range": "0.32 eV, 55% of their mean size (0.32 eV without RPBE)", "signs": "agree"}, "in_rev-vdW-DF2": {"bonded": "Ru to 3 Si", "bonded_on_the_clean_face": "Ru to 2 Ru and 2 Si", "bonds_to_the_slab_Å": {"Ru1–Si(l)": [2.31, 2.34, 2.38]}, "own_bonds_Å": {"Ru1–C2": 2.26, "Ru1–C4": 2.27, "C2–C4": 1.42, "Ru1–C6": 2.26, "C4–C6": 1.42, "Ru1–C8": 2.29, "C6–C8": 1.42, "Ru1–C10": 2.27, "C8–C10": 1.42, "Ru1–C12": 2.28, "C2–C12": 1.42, "C10–C12": 1.42}, "bader_charge_e": -0.41, "bader_charges_e": {"Ru1": -0.29, "C2": -0.07, "C4": -0.07, "C6": -0.07, "C8": -0.07, "C10": -0.07, "C12": -0.07}, "work_function_eV": {"the_layer_alone": 4.31, "with_it": 3.56}, "wavenumbers_cm-1": "40 52 57 151 161 165 292 309 317 398 402 592 595 614 752 833 841 904 909 937 963 988 992 999 1126 1128 1131 1315 1356 1420 1424 1481 1484 3083 3088 3089 3103 3104 3108", "structure_Å": "Ru1 0.00 0.00 4.10; C2 -1.06 1.02 5.82; H3 -1.90 1.72 5.75; C4 -1.30 -0.38 5.93; H5 -2.32 -0.76 5.93; C6 -0.20 -1.28 5.96; H7 -0.39 -2.35 5.98; C8 1.14 -0.80 5.93; H9 1.97 -1.49 5.94; C10 1.36 0.60 5.82; H11 2.39 0.97 5.74; C12 0.27 1.52 5.79; H13 0.46 2.58 5.68; Si(l) 1.47 0.74 2.44; Si(l) -0.31 -1.74 2.50; Si(l) -1.36 0.68 2.36"}, "doubts": ["Some of these results are doubtful; see the notes after them."], "notes_on_the_results": {"doubts": ["Ru(C6H6)* moves distant atoms of the slab or the layer by up to 0.66 Å, so its energy may include a change of the face itself."]}, "run_times": ["a search for a fragment's layers with the learned potential PET-MAD (84 atoms): 1,604 s on 16 vCPUs (AMD EPYC).", "anneals by molecular dynamics, and relaxations with a learned potential, and not DFT (78 atoms): 102 s on one shared H100.", "relaxations with a learned potential, and not DFT, 2 runs (78 to 91 atoms): 2 to 29 s each on one shared H100.", "rev-vdW-DF2 relaxation of a slab in our DFT code, 10 runs (78 to 91 atoms): 53 to 672 s each on 16 vCPUs (AMD EPYC, Intel Xeon).", "rev-vdW-DF2 single point on a slab in our DFT code, with a search for lower electronic states, 5 runs (78 to 91 atoms): 32 to 434 s each on 16 vCPUs (AMD EPYC, Intel Xeon).", "a search for a fragment's poses with the learned potential PET-MAD (91 atoms): 914 s on 16 vCPUs (AMD EPYC).", "r²SCAN+rVV10 single point on a slab in our DFT code, with a search for lower electronic states, 2 runs (78 to 91 atoms): 114 to 354 s each on 16 vCPUs (AMD EPYC, Intel Xeon).", "optB88-vdW single point on a slab in our DFT code, with a search for lower electronic states, 2 runs (78 to 91 atoms): 37 to 74 s each on 16 vCPUs (AMD EPYC, Intel Xeon).", "RPBE single point on a slab in our DFT code, with a search for lower electronic states, 2 runs (78 to 91 atoms): 26 s each on 16 vCPUs (AMD EPYC).", "rev-vdW-DF2 force constants of an adsorbate by finite differences in our DFT code, 3 runs (91 atoms): 326 to 372 s each on 16 vCPUs (AMD EPYC, Intel Xeon)."]}